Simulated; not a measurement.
{"formula": "BaIr2P2", "space_group": "I4/mmm", "property": "Mössbauer parameters", "of": {"nucleus": "193Ir"}, "method": {"name": "r²SCAN", "program": "dft", "known_error": "These runs use's own PAW data, which differ from the ground state's."}, "notes": ["Spin–orbit coupling is left out, which can move the gradients at and beside Ir. In our tests it moved some heavy elements' by next to nothing, and Bi's in Bi₂Se₃ by over half.", "The remaining notes are on the crystal's structure and ground state.", "A real form can lie above another if it is made at high pressure or temperature. DFT can also misrank two forms, as r²SCAN puts rutile above anatase, and hcp Co above bcc."], "structure": {"cell": {"a": 3.958, "c": 12.758}, "sites": [["Ba", "2a", 0, 0, 0], ["Ir", "4d", 0, 0.5, 0.25], ["P", "4e", 0, 0, 0.3504]], "relaxed_in": "r²SCAN", "starting_structure": "a measured one from the Crystallography Open Database"}, "values": {"sites": {"Ir": {"isomer_shift_mm_per_s": -0.47, "quadrupole_splitting_mm_per_s": 0.47, "Vzz_1e21_V_per_m2": 3.08, "asymmetry": 0, "Vzz_axis": "along c"}}}, "ground_state": {"method": "r²SCAN", "program": "dft", "energy_above_hull_meV_per_atom": 28, "magnetic_order": "none"}, "notes_on_the_results": {"notes": ["The parameters are for atoms at rest. Velocities are for the γ ray of 73 keV. The splitting has the sign of eQVzz, for the ground level's tabulated quadrupole moment Q of +751 mb (Stone, IAEA, INDC(NDS)-0833, 2021).", "By Löwdin's projections in the DFT code, Ir's d orbitals hold 8.05 electrons, and dxy + dx²−y² − (dxz + dyz)/2 − dz² is −0.20, with z along the axis of Vzz. These counts move charge from anions to cations, so they compare only between sites with like neighbours, and to about 0.03 electron. A positive imbalance makes Vzz more positive, but uneven p orbitals, which aren't counted, often outweigh it.", "The isomer shift is against Ir metal, from the density at the nucleus by a straight line that is fitted to the measured shifts of 7 sites. So few sites make the known error itself unsure, and five of them are complex ions, which we calculated in salts of our own choice.", "The remaining notes are on the crystal's structure and ground state.", "The crystal lies 28 meV per atom above another structure of this formula, one from Alexandria in space group C2/c."]}, "run_times": {"this_property": ["r²SCAN single point with electric field gradients (5 atoms, 3,969 k-points): 22 s on 4 vCPUs (Intel Xeon).", "r²SCAN single point with electric field gradients on a coarser k-mesh as a check (5 atoms, 1,944 k-points): 15 s on 4 vCPUs (Intel Xeon).", "r²SCAN single point (5 atoms, 972 k-points): 7 s on 4 vCPUs (AMD EPYC).", "Together these used 2.9 vCPU-minutes."]}}